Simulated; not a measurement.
{"material": "amorphous Ti₇₀Nb₃₀ oxide", "nominal_atomic_percent": {"Nb": 9.52, "O": 68.25, "Ti": 22.22}, "how_its_cells_were_made": "The learned potential PET-MAD-S 1.6 cooled 6 melts of about 104 atoms (starting temperature 3400 to 3700 K) at 74 to 82 K/ps, with its pressure corrected to DFT's, to 45% of their starting temperature, and then to 300 K in a few ps. VASP, in r²SCAN+rVV10 without spin, then relaxed each glass's atoms and volume at 0 K. Springs kept the hot anions from pairing. So fast a quench leaves more disorder than a real glass has, and the composition may really crystallise or unmix.", "cell": "Number 6 of 6. One cell's values scatter about the glass's.", "atoms_in_the_cell": {"Nb": 10, "O": 71, "Ti": 23}, "structure": {"method": "A learned potential's quench, last relaxed in r²SCAN+rVV10 by our DFT code.", "cubic_cell_side_angstrom": 10.869, "positions_angstrom": {"Nb": [[10.74, 3.06, 3.26], [0.48, 8.17, 8.64], [5.18, 1.8, 7.85], [2.96, 9.49, 2.43], [8.08, 1.17, 6.05], [7.15, 7.12, 9.93], [8.32, 0.31, 2.35], [2.12, 8.37, 5.69], [3.46, 6.14, 9.24], [4.22, 6.27, 3.7]], "O": [[8.51, 7.66, 5.17], [4.55, 5.24, 2.1], [7.81, 10.6, 7.2], [3.38, 2.62, 1.18], [7.72, 4.33, 4.63], [1.8, 5.95, 1.61], [1.03, 2.09, 7.64], [8.68, 6.6, 2.99], [4.23, 3.34, 6.61], [9.68, 5.84, 6.67], [8.59, 7.2, 0.36], [7.69, 9.22, 10.23], [9.5, 10.8, 0.93], [1.28, 6.62, 9.82], [5.47, 6.03, 9.66], [0.13, 6.5, 4.34], [10.08, 1.32, 2.94], [8.12, 5.96, 8.61], [9.31, 4.04, 2.49], [3.05, 0.25, 10.0], [4.19, 5.96, 7.51], [8.86, 2.7, 6.98], [1.3, 2.98, 10.32], [2.92, 6.81, 5.06], [0.6, 8.87, 4.53], [6.41, 1.19, 9.24], [10.35, 3.93, 5.0], [5.26, 9.62, 9.9], [6.89, 6.16, 6.31], [7.91, 2.2, 1.72], [5.12, 4.94, 5.0], [10.41, 8.08, 1.96], [9.96, 0.82, 5.74], [1.45, 9.64, 8.45], [0.92, 1.95, 4.63], [1.52, 10.63, 5.75], [9.48, 9.93, 3.67], [5.59, 2.85, 3.43], [6.01, 7.57, 0.65], [3.64, 1.45, 4.62], [2.0, 8.66, 1.02], [1.57, 4.1, 6.24], [1.18, 7.19, 6.97], [3.37, 8.0, 9.3], [5.18, 10.59, 7.72], [3.35, 9.46, 4.4], [6.46, 3.76, 7.94], [7.75, 1.18, 4.15], [1.56, 10.74, 2.86], [9.69, 8.33, 7.81], [6.76, 0.37, 0.92], [3.56, 7.68, 2.7], [5.76, 3.26, 0.28], [3.89, 2.8, 9.1], [10.62, 8.56, 10.38], [6.93, 4.96, 2.24], [3.34, 9.2, 6.88], [7.44, 5.25, 10.84], [6.93, 8.12, 8.16], [2.15, 4.75, 8.64], [7.68, 9.31, 2.0], [5.9, 7.09, 3.86], [3.05, 4.32, 3.67], [10.37, 5.38, 0.42], [1.15, 3.49, 2.09], [10.26, 4.3, 8.66], [8.34, 2.89, 9.85], [4.54, 10.08, 1.7], [6.22, 1.76, 6.28], [3.61, 5.05, 10.84], [3.38, 1.16, 7.31]], "Ti": [[0.87, 7.24, 0.83], [6.71, 9.95, 8.62], [2.81, 4.33, 1.73], [7.03, 2.04, 0.01], [8.73, 5.54, 1.37], [7.4, 6.15, 4.35], [0.32, 5.55, 5.79], [8.41, 7.14, 7.04], [2.85, 2.04, 10.46], [6.05, 9.43, 0.8], [9.24, 9.0, 0.66], [3.24, 0.11, 5.73], [8.38, 3.96, 8.45], [7.29, 3.4, 3.13], [2.48, 3.22, 7.55], [0.27, 0.01, 4.18], [0.02, 2.47, 6.2], [4.24, 3.19, 4.55], [5.61, 5.05, 0.54], [3.59, 9.83, 8.82], [9.86, 7.98, 3.8], [5.54, 4.97, 6.82], [0.56, 4.63, 9.9]]}}, "density": {"method": "The volume that VASP's r²SCAN+rVV10 gave after the learned potential's quench.", "known_error": "It was 4% from the measured density (root mean square) in 45 oxide glasses and dense films.", "g_per_cm3": 4.09}, "thermal_conductivity": {"method": "Calculated by the harmonic theory of Allen and Feldman, in r²SCAN+rVV10 without spin, by our plane-wave PAW DFT code. That relaxed the cell's atoms again at its volume, to 0.003 eV/Å, and found its force constants by perturbation theory, at 500 eV and Γ. They were interpolated to 4×4×4 wavevectors, with the long-ranged forces of the Born charges. A mode's diffusivity sums its couplings to the others by the heat flux, and we gave that sum's delta function a Gaussian's standard deviation of 1.2 meV, which is four spacings of the lower half of the modes. The modes have Bose–Einstein statistics, and the structure is frozen at every temperature. Anharmonicity, the long free paths of sound waves, any electrons' heat and a film's interfaces are left out.", "known_error": "It usually reads low, and it failed its check on films. For about 55 bulk oxide glasses at room temperature, it gave a median 0.8 of the measured value, and 0.65 to 1.1 for eight in ten. About a quarter of those were measured as diffusivities, which we multiplied by our own heat capacities. For 19 oxide and nitride films the median was 0.8 too, but that range was 0.5 to 1.6, and it predicted the changes between one laboratory's films no better than assuming none. In–Zn and In–Ga–Zn oxides read 0.45 to 0.75, and no oxide of Hf or Zr could be checked. Other temperatures are nearly unchecked, and the cold values can be much lower still, as Si₃N₄'s was at 100 K.", "at_300_k_w_per_m_k": 1.04, "along_x_y_and_z_at_300_k_w_per_m_k": [1.08, 1.04, 1.01], "by_temperature_w_per_m_k": {"100 K": 0.474, "150 K": 0.689, "200 K": 0.847, "250 K": 0.96, "300 K": 1.04, "400 K": 1.15, "500 K": 1.21, "600 K": 1.24}}, "dielectric_response": {"method": "Perturbation theory in r²SCAN+rVV10 by our DFT code, on a shifted 2×2×2 mesh, with the ions' part from the harmonic modes at Γ. One soft mode can dominate that part in a cell.", "known_error": "These weren't themselves checked against measurements. In 356 oxide cells both constants were a median 2% above those of a method in VASP, whose static constant erred by about 25% against measured oxides. That one was 1.6 to 1.8 times too high for five of nine films with much La or Zr, and only 0.4 to 0.6 of the four highest measured constants, those of Nb₂O₅, SrTa₂O₆, LaLuO₃ and a bismuth borate.", "electronic_dielectric_constant": 5.34, "static_dielectric_constant": 27.8, "mean_born_charges_e": {"Nb": 6.34, "O": -2.63, "Ti": 5.37}}, "run_times": ["r²SCAN+rVV10 relaxation, perturbation theory with a field and Allen–Feldman sums in our DFT code (104 atoms): 576 s on 16 vCPUs (AMD EPYC)."]}